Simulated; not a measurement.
{"title": "Selective deposition: a molecule's loss from a full layer of CF₃COOH [trifluoroacetic acid] on bare Cu(111), by H₂O [water]", "notation": "A star marks what is bound to the surface. Where an atom or a bond is called the face's, it may be the layer's.", "scope": "Only a few sorts of loss were searched, and “the by-product” is whatever leaves the layer. The co-reactant has to react within the layer. Any that splits elsewhere on the metal and diffuses in is left out. No other isomer of what leaves was searched.", "series": [{"series": "Selective deposition: a molecule's loss from a layer of CF₃COOH [trifluoroacetic acid] on each surface, by H₂O [water]", "what_changes": "the surface"}, {"series": "Selective deposition: a molecule's loss from a layer of each inhibitor on bare Cu(111), by H₂O [water]", "what_changes": "the inhibitor"}, {"series": "Selective deposition: a molecule's loss from a layer of CF₃COOH [trifluoroacetic acid] on bare Cu(111), by each co-reactant", "what_changes": "the co-reactant"}], "method": {"slab": "The slab was cut from the bulk crystal, with 4 atomic layers. The lowest 2 are held at the bulk's places. Its pattern was then repeated in a wider cell. It carries a layer of C₂O₂F₃ from CF₃COOH, held by O–Cu bonds (CF₃COOH → C₂O₂F₃* + ½ H₂), with 9 in the cell, or 6.1 per nm². Learned potentials proposed that packing, and it's full by our own criterion. For each sort of loss up to three molecules were tried, from the half that the potential finds better held (or the nearest pairs, for a disulfide), and the easiest is given. A weaker one may go sooner, and the last ones later. For this record DFT relaxed all but the 54 held atoms of the slab's 171 (Cu₁₀₈C₁₈O₁₈F₂₇), in a periodic cell of 13.08 by 13.08 Å at 120° (1.48 nm²) that is 27.5 Å high.", "dft": "Plane-wave PAW DFT, with a cutoff of 570 eV (around which the plane waves fade out), a 2×2 mesh of k-points shifted from Γ by 0.5 and 0.5 of a step, Gaussian smearing of 0.2 eV and a dipole correction. Each gas is one molecule in a box, at the same cutoff. Structures were converged on r²SCAN+rVV10's own forces, to 0.03 eV/Å unless a doubt says otherwise, by our optimiser, in which a learned potential only chooses the next point. Each energy is then a single point with a search for lower electronic states, magnetic ones included. The values in optB88-vdW, rev-vdW-DF2 and RPBE are such single points on r²SCAN+rVV10's structures, and not those methods' own minima or saddles. RPBE has no dispersion term, so can put a state that dispersion binds, as it does a large adsorbed molecule, far too high.", "search_for_poses": "The bound state is the lowest unreacted one that the searches for reactions met, so only places near the reacting sites were tried.", "search_for_reactions": "The sorts of reaction were chosen by rule, from the molecule's groups and the face's sites. Each was searched with the potential PET-MAD (PET-MAD-S 1.6, learned from r²SCAN without spin), with D3(BJ) added, from many docked starts at a few sites of each kind, by climbing from half-made bonds and by driving them. DFT followed the likeliest paths of the likeliest sorts, going by their tops and by how firmly their products are held. A product is its own path's, and a lower one may lie at another site. A saddle has a negative curvature in DFT, and was followed down on both sides. No barrier was searched for between the gas, the bound state and a path's own start. A lower path, or another reaction altogether, may exist.", "warnings": "The optimiser's points go through the program's interface for dynamics, which can warn of a trajectory's energy whenever the search jumps to an unrelated structure. A real change of electronic state at a given structure shows against its single point, and is then listed as a doubt.", "states": "All of these are r²SCAN+rVV10's, unless a key names another method. An atom's number is its place in the cell, and a bonded neighbour is any atom within about 1.3 times the sum of the covalent radii, which at a saddle can be a mere contact. Energies count from the surface before the step, with any arriving gas far away. An imaginary wavenumber is from DFT's curvature along a direction that the optimiser's model gave, so its size is a lower limit. Where a molecule has no bound empty level, its LUMO is a state of its box. A d band's centre is taken from 10 eV below the Fermi level to 5 eV above. The dipole is the whole cell's, and is positive where its positive end is on top. Lists of vibrations hold the other atoms still, and so can give a smaller imaginary one. Positions are those of the molecule and the atoms that hold it, with the vacuum along +z."}, "known_errors": ["This method's transition states missed our check against measurements: r²SCAN+rVV10 put 18 of 19, mostly of small molecules on silicon and metals, lower against the gas than experiments do, and was off by 0.38 eV on average (76% of their mean size, or 3.7 decades in a rate at 250 °C), and rev-vdW-DF2 by 0.30 eV (59%). A second check judged r²SCAN+rVV10's mean errors by pass marks that we fixed beforehand. Its measurements are mostly of small molecules, and its desorptions mostly of weakly bound ones, near 200 K. The 55 free-energy barriers to desorption from metals were 22% off, mostly too high, which passes, but is no better than guessing one value for all (rev-vdW-DF2 was 30% off, mostly too low, and misses). Without Au and Ag r²SCAN+rVV10's error is 32%, which would miss. The 31 on bare oxides and graphite were 18% off, which passes (rev-vdW-DF2 was 29% off, and misses). The 20 prefactors of desorption were 1.5 decades off, mostly too high, which only just passes, but is no better than guessing one value for all. The 16 free-energy barriers to a first reaction on metals were 26% off, mostly too low, which misses (rev-vdW-DF2 was 26% off, mostly too low, and misses). The 14 free-energy barriers to a layer's decomposition on metals were 51% off, mostly too high, which misses, and is no better than guessing one value for all (rev-vdW-DF2 was 50% off, and misses). The worst was four times too high, in a perfect layer that left its fragments no free site, and 3 more layers gave no value. The 10 chances that a precursor reacts at a collision were 4.2 decades off, too high in 8, which misses, and is no better than guessing one value for all (rev-vdW-DF2 was 4.0 decades off, too high in 8, and misses). About half of those references are our estimates from the dose that saturates a face, whereas the calculation is for its best site. The 12 chances that H₂ or CH₄ reacts at a collision with a metal were 1.6 decades off, too high in 12, which passes (rev-vdW-DF2 was 1.0 decades off, too high in 10, and passes). The 43 full layers' densities were 27% off, which misses. On metals the outcome was right for 42 of 43 molecules that react on heating, and 18 of 27 that leave whole, which misses. Another 5 of its slowest cases hadn't ended. No rate was checked for a precursor of Mo, Ru or Hf, on a native oxide, or for any precursor on a layer.", "Outside the rates, energies are electronic ones, extrapolated to no smearing, with no zero-point, thermal or entropy terms and no spin–orbit coupling. They hold for this slab and coverage, and the slab's size wasn't varied for this case.", "The layer is one small, perfect patch, and its neighbours' rearranging adds noise to every energy. A molecule beside a gap, a step or an earlier loss may go much sooner. One that has made further bonds to the face or to its neighbours, which this layer leaves out, may go much later.", "These are calculated steps on ideal slabs, and no forecast of whether or where a film grows, even where the methods agree. A rule that we built on such steps called 22 of 50 published cases of selective deposition rightly (44%), where always saying “no selectivity” gets 25."], "doubts": ["Some of these results are doubtful; see the notes after them."], "binding": {"value": {"quantity": "adsorption energy, which is negative where it binds. With its sign turned it's the barrier to desorption, if none lies in the way of adsorption", "eV": {"r²SCAN+rVV10": -0.95, "optB88-vdW": -0.75, "rev-vdW-DF2": -0.71, "RPBE": 0.26}, "agreement": "The slab's 3 methods with dispersion agree on the sign, and span 0.24 eV, or 25% of r²SCAN+rVV10's value. RPBE, without dispersion, has the opposite sign to r²SCAN+rVV10."}, "held_by": "1 bond between its O and the face's Cu and 2 hydrogen bonds between its H and the face's O", "shortest_distances_Å": {"its O to the face's Cu": 2.1, "its H to the face's O": 1.69}, "states": {"the surface alone": {"bonded_neighbours_Å": {"Cu90": "O160 1.97, 9 Cu at 2.48 to 2.54", "Cu106": "O153 2.12, 9 Cu at 2.46 to 2.56"}, "bader_charges_e": {"Cu90": 0.22, "Cu106": 0.21}, "work_function_eV": 6.32, "d_band_centres_from_the_fermi_level_eV": {"Cu90": -2.75, "Cu106": -2.71}, "dipole_e_Å": -1.14}, "the free molecule": {"bonded_neighbours_Å": {"O172": "H173 0.96, H174 0.96"}, "bader_charges_e": {"O172": -1.14}, "homo_lumo_gap_eV": {"r²SCAN+rVV10": 7.22}}, "the bound molecule": {"bonded_neighbours_Å": {"Cu90": "9 Cu at 2.45 to 2.57", "Cu106": "O172 2.10, 9 Cu at 2.44 to 2.59", "O172": "H173 0.97, H174 0.99, Cu106 2.10"}, "bader_charges_e": {"Cu90": 0.19, "Cu106": 0.2, "O172": -1.24, "sum over the atoms from the gas": 0.07}, "work_function_eV": 6.16, "dipole_e_Å": -1.01}}, "vibrations": {"method": "r²SCAN+rVV10, harmonic, with imaginary wavenumbers written as negative", "moving_atoms": "H2O3", "zero_point_energy_less_the_reactants_eV": 0.11, "wavenumbers_per_cm": [3581, 3343, 1500, 1005, 958, 773, 629, 566, 499, 461, 307, 293, 238, 224, 177]}, "positions_Å": "Cu90 7.22 10.04 12.08; Cu106 5.12 8.77 12.09; O172 5.98 9.39 13.90; H173 5.31 9.81 14.47; H174 6.54 8.75 14.41"}, "reactions": [{"sort": "the group's replacement by the co-reactant", "equation": "C₂F₃O₂* + H₂O → CF₃COOH + OH*", "reacting_bonds": {"where_the_path's_search_began": "at a Cu atom bonded to nine Cu and one O, for the third molecule that was tried", "bonds_to_form": ["H173–O132"], "bonds_to_break": ["O172–H173"], "pairs_that_the_search_drew_together": ["O172–Cu103"], "bonds_free_to_break_or_stay": ["O130–Cu98", "O132–Cu102", "O132–Cu103"]}, "outcome": "One saddle was found on the path.", "values": [{"quantity": "barrier, from the bound molecule to the highest saddle", "eV": {"r²SCAN+rVV10": 0.77, "optB88-vdW": 0.71, "rev-vdW-DF2": 0.7, "RPBE": 0.57}, "agreement": "The slab's 3 methods with dispersion span 0.07 eV, or 9% of r²SCAN+rVV10's value."}, {"quantity": "energy of the highest saddle, from the reactants apart", "eV": {"r²SCAN+rVV10": -0.18, "optB88-vdW": -0.05, "rev-vdW-DF2": -0.01, "RPBE": 0.83}, "agreement": "The slab's 3 methods with dispersion agree on the sign, and span 0.17 eV, or 94% of r²SCAN+rVV10's value. RPBE, without dispersion, has the opposite sign to r²SCAN+rVV10."}, {"quantity": "reaction energy with all the products on the surface, from the reactants apart", "eV": {"r²SCAN+rVV10": -0.52, "optB88-vdW": -0.32, "rev-vdW-DF2": -0.29, "RPBE": 0.63}, "agreement": "The slab's 3 methods with dispersion agree on the sign, and span 0.23 eV, or 44% of r²SCAN+rVV10's value. RPBE, without dispersion, has the opposite sign to r²SCAN+rVV10."}, {"quantity": "reaction energy with the by-product in the gas, from the reactants apart", "eV": {"r²SCAN+rVV10": 0.69, "optB88-vdW": 0.67, "rev-vdW-DF2": 0.42, "RPBE": -0.53}, "agreement": "The slab's 3 methods with dispersion agree on the sign, and span 0.27 eV, or 39% of r²SCAN+rVV10's value. RPBE, without dispersion, has the opposite sign to r²SCAN+rVV10."}, {"quantity": "desorption energy of the by-product, which includes the surface's relaxation afterwards, with no barrier searched for", "eV": {"r²SCAN+rVV10": 1.2, "optB88-vdW": 0.99, "rev-vdW-DF2": 0.71, "RPBE": -1.15}, "agreement": "The slab's 3 methods with dispersion agree on the sign, and span 0.49 eV, or 41% of r²SCAN+rVV10's value. RPBE, without dispersion, has the opposite sign to r²SCAN+rVV10."}], "states": [{"state": "the path's start", "is": "a minimum", "energy_eV": -0.95, "lengths_Å": {"H173–O132": 1.86, "O172–H173": 0.97, "O172–Cu103": 2.86, "O130–Cu98": 2.03, "O132–Cu102": 2.05, "O132–Cu103": 2.44}, "bonded_neighbours_Å": {"Cu98": "O130 2.03, 9 Cu at 2.46 to 2.61", "Cu102": "O132 2.05, 9 Cu at 2.46 to 2.61", "Cu103": "9 Cu at 2.42 to 2.59", "O130": "C131 1.24, Cu98 2.03", "O132": "C131 1.27, Cu102 2.05", "O172": "H173 0.97, H174 0.99, Cu106 2.10", "H173": "O172 0.97"}, "bader_charges_e": {"Cu98": 0.21, "Cu102": 0.21, "Cu103": 0.14, "O130": -1.19, "O132": -1.24, "O172": -1.24, "H173": 0.65, "sum over the atoms from the gas": 0.07}, "work_function_eV": 6.16, "dipole_e_Å": -1.01, "other_bonds_since_the_reactants": "Cu91–O160, Cu106–O172 and Cu108–O146 formed, and Cu90–O160, Cu95–O146 and Cu106–O153 parted"}, {"state": "the saddle", "is": "a saddle", "energy_eV": -0.18, "lengths_Å": {"H173–O132": 0.98, "O172–H173": 2.01, "O172–Cu103": 2.49, "O130–Cu98": 2.19, "O132–Cu102": 2.32, "O132–Cu103": 2.73}, "angles_deg": {"O172–H173–O132": 117, "Cu102–O132–H173": 116, "Cu103–O132–H173": 99}, "imaginary_wavenumber_per_cm": 269, "bonded_neighbours_Å": {"Cu98": "O130 2.19, 9 Cu at 2.46 to 2.57", "Cu102": "9 Cu at 2.46 to 2.57", "Cu103": "9 Cu at 2.42 to 2.60", "O130": "C131 1.21, Cu98 2.19", "O132": "H173 0.98, C131 1.33", "O172": "H174 0.97, Cu106 1.95, Cu90 2.02", "H173": "O132 0.98"}, "bader_charges_e": {"Cu98": 0.17, "Cu102": 0.13, "Cu103": 0.15, "O130": -1.17, "O132": -1.21, "O172": -1.2, "H173": 0.67}, "work_function_eV": 6.01, "dipole_e_Å": -0.88, "other_bonds_since_the_reactants": "Cu90–O172, Cu91–O160, Cu106–O172 and Cu108–O146 formed, and Cu90–O160, Cu95–O146 and Cu106–O153 parted"}, {"state": "the path's end", "is": "a minimum", "energy_eV": -0.51, "lengths_Å": {"H173–O132": 0.99, "O172–H173": 3.2, "O172–Cu103": 2.03, "O130–Cu98": 2.12, "O132–Cu102": 2.16, "O132–Cu103": 3.12}, "bonded_neighbours_Å": {"Cu98": "O130 2.12, 9 Cu at 2.47 to 2.56", "Cu102": "O132 2.16, 9 Cu at 2.45 to 2.56", "Cu103": "O172 2.03, 9 Cu at 2.44 to 2.64", "O130": "C131 1.21, Cu98 2.12", "O132": "H173 0.99, C131 1.32, Cu102 2.16", "O172": "H174 0.97, Cu106 1.95, Cu90 1.99, Cu103 2.03", "H173": "O132 0.99"}, "bader_charges_e": {"Cu98": 0.18, "Cu102": 0.15, "Cu103": 0.24, "O130": -1.18, "O132": -1.22, "O172": -1.2, "H173": 0.68}, "work_function_eV": 5.91, "dipole_e_Å": -0.8, "other_bonds_since_the_reactants": "Cu90–O172, Cu91–O160, Cu106–O172 and Cu108–O146 formed, and Cu90–O160, Cu95–O146 and Cu106–O153 parted"}, {"state": "the surface after the step", "is": "a minimum", "lengths_Å": {"O172–Cu103": 1.99}, "bonded_neighbours_Å": {"Cu98": "9 Cu at 2.44 to 2.53", "Cu102": "9 Cu at 2.43 to 2.55", "Cu103": "O172 1.99, 9 Cu at 2.44 to 2.65", "O172": "H174 0.97, Cu106 1.95, Cu103 1.99, Cu90 2.00"}, "bader_charges_e": {"Cu98": 0.03, "Cu102": 0.07, "Cu103": 0.24, "O172": -1.2}, "work_function_eV": 6.23, "dipole_e_Å": -1.06, "other_bonds_since_the_reactants": "Cu90–O172, Cu91–O160, Cu106–O172 and Cu108–O146 formed, and Cu90–O160, Cu95–O146 and Cu106–O153 parted"}, {"state": "the leaving gas", "is": "a molecule of C₂HO₂F₃", "lengths_Å": {"H173–O132": 0.97}, "bonded_neighbours_Å": {"O130": "C131 1.19", "O132": "H173 0.97, C131 1.34", "H173": "O132 0.97"}, "bader_charges_e": {"O130": -1.18, "O132": -1.14, "H173": 0.61}, "homo_lumo_gap_eV": {"r²SCAN+rVV10": 5.75}}], "vibrations_at_its_top": {"method": "r²SCAN+rVV10, harmonic, with imaginary wavenumbers written as negative", "moving_atoms": "C2H2F4O4", "zero_point_energy_less_the_reactants_eV": 0.08, "wavenumbers_per_cm": [3561, 3437, 1771, 1337, 1248, 1211, 1155, 1134, 1011, 835, 812, 761, 753, 718, 681, 604, 521, 495, 458, 433, 406, 339, 331, 314, 274, 265, 252, 236, 173, 128, 119, 113, 104, 91, 68, -281]}, "positions_Å": {"the saddle": "Cu90 13.76 -1.30 12.12; Cu98 9.44 1.30 12.20; Cu102 9.46 -1.26 12.10; Cu103 11.59 0.02 12.06; Cu106 11.62 -2.58 12.08; O130 9.55 1.39 14.39; C131 9.86 0.36 14.95; O132 10.15 -0.73 14.26; C133 9.94 0.17 16.49; F134 9.31 -0.96 16.81; F135 11.23 0.04 16.82; F136 9.40 1.18 17.14; O172 12.47 -1.72 13.61; H173 10.80 -1.34 14.67; H174 12.99 -2.31 14.19", "the surface after the step": "Cu90 13.82 -1.30 12.12; Cu98 9.43 1.27 12.07; Cu102 9.43 -1.27 12.05; Cu103 11.53 0.04 12.20; Cu106 11.58 -2.59 12.08; O172 12.28 -1.35 13.41; H174 12.34 -1.48 14.36"}}], "rates": {"about": "Rates are by transition-state theory, from each named method's energies on r²SCAN+rVV10's structures, with a value for each temperature. The spread is the range of the methods' logarithms. rev-vdW-DF2 and optB88-vdW are close kin, so their agreement shows little. Gases are ideal, with their translation, rigid rotation, symmetry number and spin. Calculated vibrations are r²SCAN+rVV10's harmonic ones, of the whole molecule and of the surface's light atoms that it engages. A small imaginary one counts as real, and any under 50 cm⁻¹ is raised to that. Every site is taken to cover 0.2 nm², to match the calculated one, to ignore its neighbours and to trap each molecule that strikes it while it's empty. Desorption follows from that by detailed balance. “At once” marks a constant over kT/h, about 10¹³ s⁻¹, where this theory fails and no spread is given. A reaction's rate is how fast an unreacted site is converted for good, if that were its only reaction. A layer's group that leaves as a molecule counts as lost only once it's in the gas. The rate includes the wait for a molecule, so it can't exceed the collisions, and methods that all reach that limit may still differ on the barrier. Tunnelling, other conformers and a weakly bound molecule's free gliding are left out, so the spread isn't the whole error. These are single steps on an ideal face, and not rates of growth.", "celsius": [150, 250, 350, 450], "gas_pressure_Pa": 10, "log10_collisions_with_a_site_per_second": [4.8, 4.7, 4.7, 4.7], "the_whole_molecule": {"vibrations": "calculated", "entropy_of_adsorption_J_per_mol_K_at_250_C_and_1_bar": -159, "desorption": {"log10_prefactor_per_second_at_250_C": 16.8, "arrhenius_activation_energy_eV_at_250_C": {"r²SCAN+rVV10": 0.85, "rev-vdW-DF2": 0.61, "optB88-vdW": 0.66}, "log10_rate_constant_per_second": {"r²SCAN+rVV10": [6.6, 8.6, 9.9, 10.8], "rev-vdW-DF2": [9.5, 10.9, 11.9, 12.5], "optB88-vdW": [9.0, 10.5, 11.5, 12.2], "spread": [2.9, 2.3, 2.0, 1.7]}}, "log10_share_of_sites_taken_if_it_did_not_react": {"r²SCAN+rVV10": [-1.8, -3.9, -5.2, -6.2], "rev-vdW-DF2": [-4.7, -6.2, -7.2, -7.9], "optB88-vdW": [-4.2, -5.8, -6.8, -7.5], "spread": [2.9, 2.3, 2.0, 1.7]}}, "reactions": [{"equation": "C₂F₃O₂* + H₂O → CF₃COOH + OH*", "vibrations": "calculated", "over_its_transition_state_from_the_bound_molecule": {"log10_prefactor_per_second_at_250_C": 13.2, "arrhenius_activation_energy_eV_at_250_C": {"r²SCAN+rVV10": 0.76, "rev-vdW-DF2": 0.69, "optB88-vdW": 0.69}, "log10_rate_constant_per_second": {"r²SCAN+rVV10": [4.1, 5.8, 7.0, 7.8], "rev-vdW-DF2": [5.0, 6.5, 7.6, 8.4], "optB88-vdW": [4.9, 6.5, 7.5, 8.3], "spread": [0.9, 0.7, 0.6, 0.6]}}, "log10_reverse_rate_constant_per_second": {"r²SCAN+rVV10": [9.3, 10.0, 10.6, 11.0], "rev-vdW-DF2": [9.9, 10.6, 11.0, 11.3], "optB88-vdW": [10.0, 10.7, 11.1, 11.4], "spread": [0.7, 0.7, 0.5, 0.4]}, "desorption_of_its_by_product": {"log10_prefactor_per_second_at_250_C": 18.9, "arrhenius_activation_energy_eV_at_250_C": {"r²SCAN+rVV10": 1.12, "rev-vdW-DF2": 0.63, "optB88-vdW": 0.9}, "log10_rate_constant_per_second": {"r²SCAN+rVV10": [5.6, 8.2, 9.9, 11.1], "rev-vdW-DF2": [11.4, 12.8, "at once", "at once"], "optB88-vdW": [8.1, 10.2, 11.6, 12.6], "spread": [5.8, 4.6, null, null]}}, "log10_chance_that_a_colliding_molecule_reacts_before_it_leaves": {"r²SCAN+rVV10": [-6.2, -4.7, -3.7, -3.2], "rev-vdW-DF2": [-4.6, -4.4, -4.3, -4.2], "optB88-vdW": [-6.0, -4.6, -4.1, -3.9], "spread": [1.6, 0.3, 0.6, 1.0]}, "log10_rate_per_site_per_second": {"r²SCAN+rVV10": [-1.5, 0.1, 1.0, 1.4], "rev-vdW-DF2": [0.2, 0.3, 0.4, 0.5], "optB88-vdW": [-1.2, 0.1, 0.6, 0.7], "spread": [1.7, 0.2, 0.6, 0.9]}}]}, "notes_on_the_results": {"doubts": ["The face has rearranged under the bound molecule, in that 3 of its Cu–O bonds parted. The binding includes that, and no barrier to it was searched for."]}, "run_times": ["r²SCAN+rVV10 relaxation, with the learned potential PET-MAD choosing the steps, 6 runs (166 to 174 atoms): 181 to 771 s each on 16 vCPUs (AMD EPYC, Intel Xeon).", "r²SCAN+rVV10 single point, with a search for lower electronic states, 9 runs (166 to 174 atoms): 1,473 to 5,777 s each on 16 vCPUs (AMD EPYC, Intel Xeon).", "r²SCAN+rVV10 relaxation of a molecule in the DFT code, with the learned potential PET-MAD choosing the steps, 2 runs (3 to 8 atoms): 14 to 74 s each on 8 vCPUs (AMD EPYC, Intel Xeon).", "r²SCAN+rVV10 single point of a molecule in the DFT code, with a search for lower electronic states, 2 runs (3 to 8 atoms): 15 to 77 s each on 8 vCPUs (AMD EPYC, Intel Xeon).", "search for the step's paths with the learned potential PET-MAD and D3(BJ) (174 atoms): 6,629 s on 32 vCPUs (AMD EPYC).", "r²SCAN+rVV10 search for saddles and their ends in the DFT code, with the learned potential PET-MAD choosing the steps (174 atoms): 15,326 s on 16 vCPUs (Intel Xeon).", "anneals by molecular dynamics, and relaxations with a learned potential, and not DFT (166 atoms): 92 s on one shared H100.", "rev-vdW-DF2 single point of a molecule in the DFT code, with a search for lower electronic states, 2 runs (3 to 8 atoms): 12 to 53 s each on 8 vCPUs (AMD EPYC, Intel Xeon).", "optB88-vdW single point of a molecule in the DFT code, with a search for lower electronic states, 2 runs (3 to 8 atoms): 11 to 19 s each on 8 vCPUs (AMD EPYC, Intel Xeon).", "RPBE single point of a molecule in the DFT code, with a search for lower electronic states, 2 runs (3 to 8 atoms): 7 to 34 s each on 8 vCPUs (AMD EPYC, Intel Xeon).", "rev-vdW-DF2 single point, with a search for lower electronic states (171 atoms): 973 s on 16 vCPUs (AMD EPYC).", "optB88-vdW single point, with a search for lower electronic states (171 atoms): 2,134 s on 16 vCPUs (Intel Xeon).", "RPBE single point, with a search for lower electronic states (171 atoms): 1,863 s on 16 vCPUs (Intel Xeon).", "rev-vdW-DF2 single points on 4 structures in the DFT code, with a search for lower electronic states (174 atoms): 5,637 s on 16 vCPUs (Intel Xeon).", "optB88-vdW single points on 4 structures in the DFT code, with a search for lower electronic states (174 atoms): 6,012 s on 16 vCPUs (Intel Xeon).", "RPBE single points on 4 structures in the DFT code, with a search for lower electronic states (174 atoms): 11,395 s on 16 vCPUs (Intel Xeon).", "r²SCAN+rVV10 force constants by finite differences in the DFT code, 8 runs (166 to 174 atoms): 2,401 to 13,978 s each on 16 vCPUs (Intel Xeon).", "r²SCAN+rVV10 force constants by finite differences in the DFT code, 2 runs (3 to 8 atoms): 36 to 355 s each on 8 vCPUs (AMD EPYC, Intel Xeon)."]}